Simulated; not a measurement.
{"formula": "BaMo(PO4)2", "space_group": "P-1", "property": "electronic permittivity and Born charges", "method": {"name": "HSE06 perturbation theory, with the ions held, on the structure from r²SCAN+U (U = 2.7 eV on Mo), in its magnetic order", "program": "dft", "known_error": "In our tests of HSE06 on 15 magnetic insulators, beside four in which it gave no value or didn't finish, the electronic permittivity was typically 6% from the measured one, and no crystal's mean error was much over 10%, except in two compounds of Eu, whose values were 20 and 51% too high, but no tested crystal had a moment on a 4d or 5d metal."}, "notes": ["The indices and the reflectance, at normal incidence, hold well below the gap and above the vibrations, and the polarisability is by Clausius and Mossotti's relation. A single permittivity is a mean over directions, and the single index and the reflectance follow from the mean electronic permittivity. The principal indices are listed lowest first, and the birefringence is their spread.", "Tensors have x along a and y in the plane of a and b, and a Born tensor is that of the atom at its site's listed position, with a row for each direction of the field. An element's sites are numbered in the structure's order.", "The structure's stability wasn't tested in HSE06.", "The remaining notes are on the crystal's structure and ground state.", "The gap in r²SCAN+U may be too narrow, but a U on Mo or W can also open a gap in a crystal that is really a metal.", "r²SCAN+U can choose the wrong magnetic order, or give one to a crystal that really has none.", "With a U, an order of the d orbitals can distort a crystal far more than it really does."], "values": {"electronic_permittivity": 3.11, "refractive_index": 1.76, "principal_refractive_indices": [1.72, 1.771, 1.801], "birefringence": 0.081, "reflectance_below_the_gap": 0.076, "electronic_polarisability_Å3_per_formula_unit": 16.8, "electronic_permittivity_tensor": [[3.23, 0.04, 0], [0.04, 3.11, -0.08], [0, -0.08, 3.0]], "born_charges_e": [{"site": "Ba", "mean": 2.78, "tensor": [[2.43, 0.02, 0.01], [-0.01, 2.48, -0.09], [0.25, 0.15, 3.43]]}, {"site": "Mo", "mean": 4.97, "tensor": [[5.87, 0.38, 0.88], [0.48, 4.94, -0.07], [-0.46, -0.67, 4.11]]}, {"site": "P", "mean": 4.14, "tensor": [[4.45, -0.26, -0.84], [-0.09, 4.4, -0.55], [0.38, 0.07, 3.57]]}, {"site": "O1", "mean": -2.08, "tensor": [[-2.98, -1.1, 1.27], [-1.12, -1.74, 0.84], [0.84, 0.57, -1.52]]}, {"site": "O2", "mean": -2.0, "tensor": [[-1.07, 0.15, 0.15], [0.15, -3.2, -0.71], [0.02, -0.51, -1.72]]}, {"site": "O3", "mean": -2.15, "tensor": [[-2.93, 1.11, -0.86], [0.93, -1.63, 0.57], [-0.64, 0.41, -1.89]]}, {"site": "O4", "mean": -1.79, "tensor": [[-1.62, -0.1, -0.17], [-0.11, -1.53, -0.08], [-0.48, -0.28, -2.21]]}]}, "structure": {"cell": {"a": 4.881, "b": 4.901, "c": 7.862, "alpha": 85.58, "beta": 86.2, "gamma": 65.49}, "sites": [["Ba", "1a", 0, 0, 0], ["Mo", "1b", 0, 0, 0.5], ["P", "2i", 0.3691, 0.3729, 0.2896], ["O", "2i", 0.2295, 0.2437, 0.4383], ["O", "2i", 0.2504, 0.714, 0.3097], ["O", "2i", 0.2833, 0.7744, 0.6886], ["O", "2i", 0.3079, 0.3168, 0.1127]], "relaxed_in": "r²SCAN+U (U = 2.7 eV on Mo)", "starting_structure": "a measured one from the Crystallography Open Database"}, "ground_state": {"method": "r²SCAN+U", "program": "dft", "energy_above_hull_meV_per_atom": 0, "magnetic_order": "antiferromagnetic"}, "notes_on_the_results": {"notes": ["The remaining notes are on the crystal's structure and ground state.", "The crystal's relaxation began in space group C2/m with 12 atoms in the primitive cell, and didn't keep that symmetry."]}, "run_times": {"this_property": ["HSE06 single point (24 atoms, 16 k-points, spin-polarised): 4.0 min on 16 vCPUs (AMD EPYC).", "HSE06 DFPT permittivity and Born charges with their ground state (24 atoms, 16 k-points, spin-polarised): 21 min on 32 vCPUs (AMD EPYC).", "Together these used 12 vCPU-hours."]}}